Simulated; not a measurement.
{"formula": "Ag2MnSnS4", "space_group": "Pmn2_1", "property": "band gap and magnetic moments under pressure", "method": {"name": "r²SCAN, from cells of slightly less and more volume with the shape and atoms relaxed, at 0 K", "program": "dft", "known_error": "In our tests of r²SCAN on nine mostly stiff crystals without moments, the gap's dE/d ln V was on average 1.0 eV from the measured one and its dE/dP 7 meV per GPa, though a soft crystal's error per GPa can be many times that, and those tests say nothing of a magnet's slopes."}, "notes": ["The slopes leave out spin–orbit coupling, which can change them.", "The remaining notes are on the crystal's structure and ground state.", "r²SCAN can choose the wrong magnetic order, or give one to a crystal that really has none."], "caution": "Some of these results are doubtful; see the notes after them.", "structure": {"cell": {"a": 7.896, "b": 7.143, "c": 6.694}, "sites": [["Ag", "4b", 0.253, 0.1725, 0], ["Mn", "2a", 0, 0.6576, 0.0176], ["Sn", "2a", 0, 0.3362, 0.5139], ["S", "2a", 0, 0.3465, 0.1531], ["S", "2a", 0, 0.6459, 0.6568], ["S", "4b", 0.2495, 0.8321, 0.1222]], "relaxed_in": "r²SCAN", "starting_structure": "a calculated one from the Materials Project"}, "values": {"gap_slope_with_pressure_meV_per_GPa": 16.0, "gap_slope_with_log_volume_eV": -0.89, "least_direct_gap_slope_with_log_volume_eV": -0.89, "log_moment_slope_with_log_volume": 0.07, "hydrostatic_bulk_modulus_GPa": 55.8}, "ground_state": {"method": "r²SCAN", "program": "dft", "energy_above_hull_meV_per_atom": 5, "band_gap_eV": 1.02, "band_gap_with_spin_orbit_eV": 1.02, "magnetic_order": "antiferromagnetic"}, "notes_on_the_results": {"notes": ["With 2% less and more volume (steps of 0.02 in ln V), and the shape and atoms relaxed, in the same magnetic order, the pressure changes by +1.16 and −1.07 GPa, which is a bulk modulus of 55.8 GPa. Each 1% of volume changes a by 0.40%, b by 0.35% and c by 0.25%.", "The r²SCAN gap changes by +19 meV when squeezed and by −17 meV when stretched, so dE/d ln V is −0.89 eV and dE/dP is 16.0 meV per GPa.", "The gap stays direct, so the least direct gap has nearly the same slope.", "The integral of the spin density's size, which is 0.62 μB per atom, changes by −0.15% when squeezed and by +0.14% when stretched, so d ln m/d ln V is 0.07.", "A slope of under 1 eV in the volume is within the method's error, so even its sign is unsure.", "The remaining notes are on the crystal's structure and ground state.", "The crystal lies 5 meV per atom above another structure of this formula, one built by analogy with a form of Ag₂ZnSnS₄, in space group I-4.", "Without a U, the gap in r²SCAN of a compound with moments on an open d shell can be several times too narrow."]}, "run_times": {"this_property": ["r²SCAN relaxation in a fixed cell, 7 runs (32 atoms, 54 k-points, spin-polarised): from 62 s (2 steps) to 2.0 min (5 steps) on 16 vCPUs (AMD EPYC), summing to 12 min.", "r²SCAN single point with band energies, 3 runs (32 atoms, 54 k-points, bands at 22 k-points, spin-polarised): 68 to 74 s each on 16 vCPUs (AMD EPYC), summing to 3.5 min.", "Together these used 4.1 vCPU-hours."]}}